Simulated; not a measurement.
{"formula": "Na2PuSbS4", "space_group": "P2/m", "property": "magnetic ground state among collinear orders", "method": {"name": "r²SCAN", "program": "dft", "known_error": "On compounds of Ce, Yb and the actinides in our tests, it told rightly whether a magnet has a net moment or is an antiferromagnet in 29 of 41, and gave moments to 30 of 43 that have no magnetic order."}, "notes": ["The moments are spins alone, and a site's is that within a sphere whose radius is about 0.4 of its atom's shortest bond.", "The values with spin–orbit coupling rest on a further run, with no atom moved and the spins started along c. All the others leave it out. A small change in an actinide's spin doesn't show that the coupling matters little.", "A partly filled 5f shell has several states in r²SCAN, and a calculation can end in one that is up to 0.1 eV per atom above the lowest, with another gap and another ranking of the magnetic orders.", "The moments on plutonium are the spins alone, without the orbital moment, which opposes the spin and is usually as large or larger. The real moments on plutonium, and their order, may be quite different, or they may vanish. With five 5f electrons plutonium's real moment is about 1 μB at most, and with six it is zero, so a larger spin here doesn't mean a larger real moment.", "r²SCAN puts the filled 5f levels of plutonium too high and the empty ones too low, so the real gap may be much wider than r²SCAN's.", "With spin–orbit coupling a gap in r²SCAN is usually too narrow, so it needn't be nearer the real one than the gap without."], "caution": "Some of these results are doubtful; see the notes after them.", "values": {"magnetic_order": "antiferromagnetic", "kind_of_order_is_decided_in_this_method": true, "net_moment_μB_per_formula_unit": 0.0, "site_moments_μB": {"Pu": [4.72, -4.72]}, "with_spin_orbit": {"sizes_of_spin_moments_μB": {"Pu": 4.53}}, "without_it_on_the_same_k_points": {"sizes_of_spin_moments_μB": {"Pu": 4.72}}, "list_of_orders": [{"order": "the ground state's order (spins opposed in all of the Pu–Pu pairs at 4.04 Å, all of the bridged Pu–Pu pairs at 7.01 Å and all of the other Pu–Pu pairs at 7.01 Å)", "energy_meV_per_magnetic_atom": -1.6}, {"order": "spins opposed in none of the Pu–Pu pairs at 4.04 Å, all of the bridged Pu–Pu pairs at 7.01 Å and none of the other Pu–Pu pairs at 7.01 Å", "energy_meV_per_magnetic_atom": -1.6}, {"order": "spins opposed in all of the Pu–Pu pairs at 4.04 Å, all of the bridged Pu–Pu pairs at 7.01 Å and none of the other Pu–Pu pairs at 7.01 Å", "energy_meV_per_magnetic_atom": -1.5}, {"order": "parallel spins", "energy_meV_per_magnetic_atom": 0}]}, "structure": {"cell": {"a": 7.005, "b": 4.043, "c": 7.006, "beta": 109.43}, "sites": [["Na", "1a", 0, 0, 0], ["Na", "1e", 0.5, 0.5, 0], ["Pu", "1f", 0, 0.5, 0.5], ["Sb", "1g", 0.5, 0, 0.5], ["S", "2m", 0.2472, 0, 0.7315], ["S", "2n", 0.2581, 0.5, 0.2691]], "relaxed_in": "r²SCAN", "starting_structure": "a calculated one from the Alexandria database"}, "ground_state": {"method": "r²SCAN", "program": "dft", "energy_above_hull_meV_per_atom": 30}, "notes_on_the_results": {"notes": ["By their coarse meshes of k-points, the list's energies can be several meV off.", "Spins are opposed in all of the Pu–Pu pairs at 4.04 Å. The spins form alternating (1 1 −1) layers, 3.3 Å apart.", "This is the lowest state found from eight collinear starts. The list's distances and energies, per Pu, are from rougher runs with fewer k-points, on the structure relaxed from parallel spins. With the full k-points, and relaxed only where that promised a gain, this state lies 1.4 meV per Pu below parallel spins. Relaxing this order promised next to no gain, so its structure is the one to which the parallel start relaxed. The list leaves out further states, from −1.5 up."]}}